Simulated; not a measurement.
{"formula": "BaSrO2", "space_group": "R-3m", "property": "point defect", "of": {"defect": "K on Ba's site"}, "method": {"name": "r²SCAN supercell at one k-point, searched from several starting structures in PBEsol, relaxed in VASP, given its energies by single points in our DFT code, corrected for its size, and set against HSE06's band edges", "program": "VASP 6.6.1 for the supercells' structures, with our DFT code for their energies, our DFT code for the band edges and the permittivity, and pydefect 0.10.1 for the correction", "known_error": "Twenty-four acceptors' levels were 0.26 eV from measured ones on average, and mostly too deep, and localised holes were up to 0.8 eV too deep; formation energies were 0.5 eV off for Schottky and Frenkel pairs, nearly all in halides, and a like calculation of neutral oxygen vacancies was 0.8 eV off. All those tests but the oxygen vacancies' had VASP's energies for the supercells, and not our DFT code's. The cells weren't relaxed again in our DFT code, which would usually change the energies only slightly. A capture's relaxation and emission peak are more sensitive to that."}, "notes": ["Charges from +1 to −1 were calculated, in a supercell of 48 atoms whose images lie 10.0 Å apart. There, at one mean-value k-point, away from Γ, VASP relaxed ten defect structures with PBEsol, and then, with r²SCAN, the best at each charge that the defect held. A relaxation stops, often at its first step in the second functional, once it is predicted to gain under 4 meV more in the first or 8 meV in the second, and that gain is counted. One that runs out of steps may have up to 50 meV left. The size correction (after Kumagai and Oba) uses a static permittivity of 28 to 29 by axis.", "The remaining notes are on the crystal's structure and ground state.", "The gap in r²SCAN is typically 20 to 30% too narrow, by our tests."], "caution": "Some of these results are doubtful; see the notes after them.", "structure": {"cell": {"a": 3.775, "c": 18.621}, "sites": [["Ba", "3a", 0, 0, 0], ["Sr", "3b", 0, 0, 0.5], ["O", "6c", 0, 0, 0.2448]], "relaxed_in": "r²SCAN", "starting_structure": "a calculated one from the Materials Project"}, "values": {"host_band_gap_eV": 4.0, "stable_charges": null, "transition_levels": [{"charges": "0/-1", "above_valence_band_eV": null, "below_conduction_band_eV": null}], "formation_energy_with_fermi_level_at_valence_band_top_eV": {"+1": null, "0": 0.62, "-1": 1.31}, "formation_energy_with_fermi_level_in_mid_gap_eV": -0.69, "growth_for_these_energies": {"favours_the_defect": "most", "chemical_potentials_from_elements_at_0_K_eV": {"K": -1.26, "Ba": -4.42}, "in_equilibrium_with": ["the phases into which the crystal would decompose, in its place", "solid BaO from the Materials Project", "solid K₂O₂ from the Materials Project"]}, "unpaired_electrons": {"0": 1, "-1": 0}, "capture_of_a_carrier": {"charge_before": 0, "captures": "electron", "zero_phonon_line_eV": 3.31, "relaxation_energy_eV": 0.75, "mean_phonon_energy_meV": 36, "huang_rhys_factor": 20.8, "classical_barrier_to_nonradiative_capture_eV": 2.2, "emission_peak_if_radiative_eV": 2.57, "emission_width_at_300_K_eV": 0.5}}, "ground_state": {"method": "r²SCAN", "program": "our DFT code", "energy_above_hull_meV_per_atom": 23, "magnetic_order": "none"}, "notes_on_the_results": {"notes": ["Aligned by the mean electrostatic potential, HSE06's valence-band top lies 0.74 eV below r²SCAN's, and its conduction-band bottom 0.32 eV above r²SCAN's, whose gap is 2.94 eV with the supercell's settings. Unless it is said below, a deep level stays put while those edges move, so its depth changes by that edge's shift.", "The formation energies and levels are from single points in our DFT code with r²SCAN, at the same k-point, on the structures that VASP relaxed: the perfect cell's and the defect's at charges of +1 and −1, and also as the trapped hole distorts it. The elements' energies are our DFT code's too, as the chemical potentials are. The structures, the spins, the orbitals that decide which states count and the relaxation that follows a capture are VASP's. So are r²SCAN's own gap and band edges above, and the energy by which the perfect crystal traps a carrier, which therefore compares only roughly with the energies here.", "At the level (0/−1) the hole is localised on a single O (one with 2 Ba, 1 K and 3 Sr neighbours), though it is at the point of spreading. Its energy is taken from the orbital that it empties, in the distorted cell with that orbital filled, since r²SCAN would spread it out, and moves with the valence-band top from r²SCAN to HSE06. It isn't known whether the defect can turn positive, since no starting structure put a second hole into the first one's distortion.", "At a charge of −1, it has 6 O at 2.83 Å, where Ba had 6 O at 2.73 Å. At a charge of 0 the defect has the localised hole. 70% of its orbital is on one O, with 11% on another O, 5.3 Å away. The first O's 3 bonds to Sr, of 2.53 to 2.59 Å, lengthen by between 0.06 and 0.14 Å, its 2 bonds to Ba, of 2.72 Å, lengthen by between 0.00 and 0.14 Å, and its bond to K, of 2.83 Å, hardly changes.", "At a charge of +1 it or the atoms near it can rearrange, but the best such structure that was found didn't come out stable: it has 5 O at 2.49 to 2.82 Å, where Ba had 6 O at 2.73 Å (of which 1 O is now 3.07 Å away), and lies 0.5 Å off the site, and 2 O atoms have moved 1.1 Å towards the defect's site, and two O have formed a bond of 1.55 Å.", "These energies put the crystal 23 meV per atom above its competing phases of other formulas, which is within the functional's error, so it is taken as level with them, which narrows the chemical potentials' range or fixes them.", "At a charge of 0 the defect can capture an electron from the conduction-band bottom, which frees 3.31 eV. The atoms then move, by 2.4 amu^½ Å in mass-weighted distance, and give 0.75 eV to phonons, so the emission peaks at 2.57 eV. Of that relaxation, 0.39 eV is the correction for the cell's size, mostly for the ions' polarisation beyond it. The motion and its forces are only those within the cell. By the forces that set off that motion, the phonons' mean energy is 36 meV, and so the Huang–Rhys factor is 21. That makes the band 0.39 eV wide at half its height in the cold, and 0.50 eV at 300 K. The two states' parabolas cross 2.2 eV up, which is the classical barrier to capture without light. Any error in HSE06's gap passes into these energies. For the capture's relaxation, the trapped hole's structure was relaxed again, with a looser limit on the hole's spread, until its atoms came to rest. It then has 82% of its orbital on its two leading atoms, and is bound 0.01 eV more deeply. Its level and structure as given here, and the energy that is freed, are from before that last step. Stiff modes rule the phonons' mean energy, so the Huang–Rhys factor is a lower bound. In our tests in GaN, this method's emission peaks were 0.15 to 0.9 eV too low.", "By this method a hole also traps itself in the perfect crystal, by 0.42 eV, so no more than the rest of its depth binds it to the defect.", "O₂ is taken as no richer than at 1000 K and 1 bar, and all else is at 0 K. With the Fermi level less than 2.69 eV below the conduction-band bottom its energy is below zero, so it would form until it had pushed the Fermi level back.", "Only the nearest neighbours are listed, so longer bonds may be left out. HSE06 often makes so wide a gap too narrow, by a few tenths of an eV or, in the widest, by over 2 eV, so levels may lie further from one edge or both than is given, and one just inside the true gap may be missed. The edges' error also passes into the formation energies of charged states, and of those with a shallow or localised carrier.", "With two or more holes, this defect may have a lower structure than the search found, since two O atoms can then bond, and not every pair was tried. So the values that this is likeliest to change aren't given, and the others are for the structures that were found.", "The remaining notes are on the crystal's structure and ground state.", "Learned potentials relaxed some other structures of this formula and put them higher, and DFT didn't calculate them, so one may still be lower."]}, "run_times": {"this_property": ["Our DFT code, r²SCAN single point, 5 runs: from 3 s (4 atoms, 108 k-points) to 37 s (48 atoms, 1 k-point, charged cell) on 4 vCPUs (Intel Xeon), summing to 2.3 min.", "Our DFT code, HSE06 single point (4 atoms, 64 k-points): 4 s on 16 vCPUs (AMD EPYC).", "Our DFT code, r²SCAN single point with band energies, 2 runs (4 atoms, 256 k-points): 4 s (bands at 4 k-points) and 11 s (bands at 22 k-points) on 4 vCPUs.", "Our DFT code, r²SCAN DFPT Γ-point phonons, permittivity and Born charges with their ground state (4 atoms, 108 k-points, further k-points of its own for the field's response): 30 s on 4 vCPUs (Intel Xeon Platinum 8259CL).", "pydefect, finite-size charge corrections, 14 runs: 2 to 7 s each on 4 vCPUs (AMD EPYC), summing to 40 s.", "Its runs, timed or not, include those on the perfect crystal, and any on an element, but not those behind its hull of competing phases."]}}